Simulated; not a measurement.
{"formula": "BaAg2SnSe3S", "space_group": "P1", "property": "effective masses", "method": {"name": "r²SCAN+rVV10 without spin–orbit coupling or phonons, as the bare bands' conductivity masses, averaged over each edge's carriers at 300 K", "program": "The DFT code and BoltzTraP2 26.3.1"}, "notes": ["A carrier's mass is the harmonic mean over directions.", "The distance to the next band is the least at one k-point, among the states within 0.1 eV of the edge.", "Coordinates of k are in the reciprocal axes of the conventional cell.", "The remaining notes are on the crystal's structure and ground state.", "r²SCAN+rVV10 puts Cu's and Ag's filled d levels too high, so such a compound's gap is typically 0.6 to 1.1 eV too narrow, and can close."], "caution": "Some of these results are doubtful; see the notes after them.", "structure": {"cell": {"a": 6.548, "b": 6.554, "c": 6.588, "alpha": 114.93, "beta": 111.56, "gamma": 101.66}, "sites": [["Ag", "1a", 0, 0, 0], ["Ag", "1a", 0.3433, 0.345, 0.9649], ["Ba", "1a", 0.679, 0.1716, 0.4743], ["Sn", "1a", 0.172, 0.6846, 0.4747], ["Se", "1a", 0.2008, 0.7072, 0.8784], ["Se", "1a", 0.5437, 0.6413, 0.4636], ["Se", "1a", 0.8009, 0.3023, 0.0711], ["S", "1a", 0.156, 0.0539, 0.4882]], "relaxed_in": "r²SCAN+rVV10", "starting_structure": "a calculated one from the Open Quantum Materials Database"}, "values": {"electron_mass_mₑ": 0.29, "electron_masses_by_direction_mₑ": {"at 2° from [011]": 0.2, "at 2° from [101]": 0.3, "at 2° from [110]": 0.46}, "electron_density_of_states_mass_mₑ": 0.29, "effective_density_of_conduction_states_at_300_K_per_cm3": 3.9e+18, "conduction_bottom_at": "Γ", "distance_to_the_next_conduction_band_eV": 1.46, "hole_mass_mₑ": 0.4, "hole_masses_by_direction_mₑ": {"at 13° from [101]": 0.3, "at 14° from [011]": 0.36, "at 4° from [110]": 0.74}, "hole_density_of_states_mass_mₑ": 0.42, "effective_density_of_valence_states_at_300_K_per_cm3": 6.8e+18, "valence_top_at": "zone-boundary point k = (0.5, 0.5, −0.5)", "distance_to_the_next_valence_band_eV": 1.74}, "ground_state": {"method": "r²SCAN+rVV10", "program": "dft", "energy_above_hull_meV_per_atom": 4, "magnetic_order": "none"}, "notes_on_the_results": {"notes": ["The gap of these bands, 0.47 eV, is well under HSE06's with spin–orbit coupling, 0.98, so a light band's mass is probably too light."], "on_the_method": {"known_error": "These bands' gap is far from HSE06's, which our tests don't cover, and a light band's mass can then be off by a factor of two or more."}}, "run_times": {"this_property": ["r²SCAN+rVV10 single point with band energies, 5 runs (8 atoms, 5×5×5 k-mesh): from 19 s (bands at 261 k-points) to 23 s (bands at 252 k-points) on 16 vCPUs (AMD EPYC), summing to 1.8 min.", "BoltzTraP2, band interpolation and Boltzmann transport (8 atoms, 2 bands, 625 irreducible k-points): 9 s on 4 vCPUs (Intel Xeon).", "Together these used 29 vCPU-minutes."]}}